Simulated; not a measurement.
{"formula": "BaPt2SbAs", "space_group": "P2_1/m", "property": "Mössbauer parameters", "of": {"nucleus": "121Sb"}, "method": {"name": "r²SCAN", "program": "dft", "known_error": "In our tests its isomer shifts missed 16 measured ones by 0.5 mm/s on average, and its quadrupole couplings missed 83 measured ones of various elements, three of them Sb's, by 10% in the median."}, "notes": ["The parameters are for atoms at rest. Velocities are for the γ ray of 37.13 keV. The coupling is eQVzz, for the ground level's tabulated quadrupole moment Q of −543 mb (Stone, IAEA, INDC(NDS)-0833, 2021).", "The isomer shift is against InSb, from the density at the nucleus by a straight line that is fitted to the measured shifts of 16 sites. In our tests that line put InSb itself at +0.47 mm/s, and not at zero. How well it ranks similar crystals hasn't been tested.", "Spin–orbit coupling is left out, which can move the gradients at and beside Pt and Sb. In our tests it moved some heavy elements' by next to nothing, and Bi's in Bi₂Se₃ by over half."], "values": {"sites": {"Sb": {"isomer_shift_mm_per_s": 0.87, "quadrupole_coupling_mm_per_s": -2.9, "Vzz_1e21_V_per_m2": 6.61, "asymmetry": 0.05, "Vzz_axis": "at 81° to its shortest bond (to Pt)"}}}, "structure": {"cell": {"a": 4.73, "b": 4.665, "c": 10.316, "beta": 91.62}, "sites": [["Ba", "2e", 0.2423, 0.25, 0.2621], ["Pt", "2e", 0.254, 0.25, 0.6004], ["Pt", "2e", 0.8027, 0.25, 0.0025], ["Sb", "2e", 0.2874, 0.25, 0.8726], ["As", "2e", 0.7504, 0.25, 0.5002]], "relaxed_in": "r²SCAN", "starting_structure": "a calculated one from the Open Quantum Materials Database"}, "ground_state": {"method": "r²SCAN", "program": "dft", "energy_above_hull_meV_per_atom": 0, "magnetic_order": "none"}, "notes_on_the_results": {"notes": ["By Löwdin's projections, Sb's valence shell holds 1.57 s and 3.40 p electrons, of which the p orbital along the axis of Vzz holds 1.11 electrons, and the two across it 1.15 each on average. These counts move charge from anions to cations, so they compare only between sites with like neighbours, and to about 0.03 electron. In our tests an imbalance of under 0.2 electron followed the gradient poorly. In a few test crystals an s electron was worth about −19 mm/s of shift, and a p electron +1."]}, "run_times": {"this_property": ["r²SCAN single point with electric field gradients, 2 runs (10 atoms): 30 s (880 k-points) and 46 s (1,716 k-points) on 16 vCPUs (AMD EPYC).", "r²SCAN single point (10 atoms, 384 k-points): 23 s on 16 vCPUs (AMD EPYC).", "Together these used 26 vCPU-minutes."]}}